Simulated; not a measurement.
{"formula": "Co2PdTe3", "space_group": "P2_1/m", "property": "plasma frequency and Fermi velocity", "method": {"name": "r²SCAN+rVV10", "program": "The DFT code and BoltzTraP2 26.3.1", "known_error": "In our tests on 28 metals, its plasma frequencies missed the measured ones by 13% in the median and were mostly too high, most of all in the magnets Fe and FeSn, at 1.7 and 2.6 times the measured."}, "notes": ["BoltzTraP2 interpolated the bands from 544 irreducible k-points. The sums over the Fermi surface are at 300 K, without spin–orbit coupling. The plasma frequency is Drude's, unscreened. All electrons are taken to have one mean free path λ, which isn't calculated. Correlations that make electrons heavier are left out.", "These are the figures of the magnetic order that is given, and can change much with that order.", "The remaining notes are on the crystal's structure and ground state.", "r²SCAN+rVV10 can give a metal moments that are too large, or that the real one lacks, and can choose the wrong order.", "r²SCAN puts the magnetic metals Cr, Fe and Co too low in energy beside many of their compounds, so this crystal's energy above the hull may be too high."], "values": {"plasma_frequency_eV": 2.52, "rms_fermi_velocity_1e5_m_per_s": 3.25, "resistivity_times_mean_free_path_1e-16_ohm_m2": 27.4, "lowest_plasma_frequency_eV": 1.34, "highest_plasma_frequency_eV": 3.31, "resistivity_times_mean_free_path_along_best_axis_1e-16_ohm_m2": 16.7, "resistivity_times_mean_free_path_along_worst_axis_1e-16_ohm_m2": 74.6, "spin_polarisation_of_current_percent": 12}, "structure": {"cell": {"a": 7.46, "b": 3.753, "c": 9.92, "beta": 104.09}, "sites": [["Co", "2e", 0.0387, 0.25, 0.4291], ["Co", "2e", 0.5903, 0.25, 0.0888], ["Pd", "2e", 0.2287, 0.25, 0.6988], ["Te", "2e", 0.5914, 0.25, 0.836], ["Te", "2e", 0.7199, 0.25, 0.4976], ["Te", "2e", 0.9399, 0.25, 0.1684]], "relaxed_in": "r²SCAN+rVV10", "starting_structure": "a calculated one from the Alexandria database"}, "ground_state": {"method": "r²SCAN+rVV10", "program": "dft", "energy_above_hull_meV_per_atom": 133, "magnetic_order": "ferrimagnetic"}, "notes_on_the_results": {"notes": ["The plasma frequency is 3.31 eV along b, 2.50 at 5° from [101] and 1.34 at 22° from [10−1], with a root mean square of 2.52.", "The resistivity times λ is 16.7 × 10⁻¹⁶ Ω m² along b, 27.7 at 6° from [101] and 74.6 at 21° from a, with a harmonic mean of 27.4.", "The mean plasma frequency is 1.88 eV for the majority spin and 1.67 eV for the minority spin, which add in squares. In these sums the two spins have 0.29 and 0.22 states per eV and atom, with root-mean-square velocities of 3.22 and 3.30 × 10⁵ m/s. With one relaxation time, the current's spin polarisation is 12%, in favour of the majority spin."]}, "run_times": {"this_property": ["r²SCAN+rVV10 single point with band energies, 6 runs (12 atoms, 330 k-points, spin-polarised): from 35 s (bands at 84 k-points) to 3.8 min (bands at 320 k-points) on 16 vCPUs, summing to 9.6 min.", "BoltzTraP2, band interpolation and Boltzmann transport, 3 runs (12 atoms, 17 bands): from 3 s (84 irreducible k-points) to 4 s (544 irreducible k-points) on 4 vCPUs (AMD EPYC), summing to 11 s.", "Together these used 2.6 vCPU-hours."]}}